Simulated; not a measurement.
{"formula": "Cu4AgZn5", "space_group": "P4/mmm", "property": "Bader charges", "method": {"name": "r²SCAN, with Bader's analysis of the density", "program": "our DFT code", "known_error": "In our tests on over 100 crystals, our DFT code's and VASP's mean charges of an element differed by 0.01 e in the median, and by about 0.3 e at most, in perchlorates, where our DFT code's match a calculation with all the electrons."}, "notes": ["A Bader charge is not an oxidation state: in a salt it's usually smaller, and in an alloy it also counts how the atoms share the space.", "Our own script averages the atoms' charges, and gives any maximum of the density on a bond between two like atoms of a non-metal or metalloid to those atoms.", "Electrons between the atoms, as in an electride, count as an atom's unless the density has a maximum there."], "structure": {"cell": {"a": 2.934, "c": 15.166}, "sites": [["Cu", "2g", 0, 0, 0.214], ["Cu", "2g", 0, 0, 0.4045], ["Ag", "1a", 0, 0, 0], ["Zn", "1d", 0.5, 0.5, 0.5], ["Zn", "2h", 0.5, 0.5, 0.1191], ["Zn", "2h", 0.5, 0.5, 0.3088]], "relaxed_in": "r²SCAN", "starting_structure": "a calculated one from the Alexandria database"}, "values": {"mean_charges_e": {"Cu": -0.18, "Ag": -0.25, "Zn": 0.19}, "mean_basin_volumes_Å3": {"Cu": 12.8, "Ag": 17.4, "Zn": 12.4}}, "ground_state": {"method": "r²SCAN", "program": "our DFT code", "energy_above_hull_meV_per_atom": 14, "magnetic_order": "none"}, "run_times": {"this_property": ["Our DFT code, r²SCAN single point with Bader charges (10 atoms, 676 k-points): 28 s on 4 vCPUs (AMD EPYC)."]}}